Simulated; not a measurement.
{"formula": "Cs2CrS3", "space_group": "Cmce", "property": "magnetocrystalline anisotropy and orbital moments", "method": {"name": "r²SCAN with spin–orbit coupling, in the projected form, by second variation, without the spins' canting", "program": "dft", "known_error": "Our tests hardly cover such a crystal, and so don't give its error. r²SCAN has no unique form for spins that can tilt. On 60 random magnets with small cells, in the DFT code but with older PAW data and coarser k-meshes, the spin–orbit part in its multicollinear form, which we trust less, differed from the projected form's by a median of 21%, and had the other sign for 6."}, "notes": ["These values belong to the calculated collinear order, which may well not be the real one, and another order would have others.", "The anisotropy is for 0 K, and includes the dipolar energy. We haven't tested the orbital moments against measurements.", "An element's sites are numbered as they come in the structure.", "The remaining notes are on the crystal's structure and ground state.", "Without a U, the gap in r²SCAN+rVV10 of a compound with moments on an open d shell can be several times too narrow.", "r²SCAN+rVV10 can choose the wrong magnetic order, or give one to a crystal that really has none."], "caution": "Some of these results are doubtful; see the notes after them.", "structure": {"cell": {"a": 6.996, "b": 13.793, "c": 16.177}, "sites": [["Cs", "8f", 0, 0.0676, 0.1445], ["Cs", "8f", 0, 0.132, 0.5689], ["Cr", "8f", 0, 0.2572, 0.3257], ["S", "8e", 0.25, 0.3058, 0.25], ["S", "8f", 0, 0.1053, 0.3522], ["S", "8f", 0, 0.1652, 0.9397]], "relaxed_in": "r²SCAN+rVV10", "starting_structure": "a calculated one from the Alexandria database"}, "values": {"anisotropy_constant_MJ_per_m3": 0.029, "anisotropy_energy_meV_per_magnetic_atom": 0.036, "easy_axis": "b", "hard_axis": "c", "direction_is_clear_of_the_known_error": false, "spin_magnetisation_T": 0.12, "orbital_moments_μB": {"spins along b": {"Cr": -0.027, "S1": -0.002, "S2": 0.003}, "spins along a": {"Cr": -0.022, "S1": 0.002, "S2": -0.001}}}, "ground_state": {"method": "r²SCAN+rVV10", "program": "dft", "energy_above_hull_meV_per_atom": 61, "magnetic_order": "ferromagnetic", "kind_of_order_is_decided_in_this_method": false}, "notes_on_the_results": {"notes": ["These values may be far off, even in sign, since it is an insulator whose Cr has 2 of one spin's d orbitals, and none of the other's, over 80% full.", "Spin–orbit coupling is added to the collinear state by second variation. In r²SCAN the spin moments within atomic spheres are Cr 1.79, S1 −0.05, S3 −0.04 μB. Without spin–orbit coupling, and on a rough k-mesh, the gap is about 0.5 eV.", "The easiest direction comes out as b. Spins along a cost 0.0355 meV per magnetic atom more, and along c, the hardest, 0.0725. The barrier between the first two is K = 0.0292 MJ/m³. K is less than semilocal functionals usually miss by in an insulator, so which direction is easier isn't settled.", "In meV per magnetic atom, the energy along a less that along b is made of +0.042 from spin–orbit coupling in second variation and −0.006 from the dipolar fields between the atoms (without a sample's shape). Half the change in each element's spin–orbit energy is Cs −0.017, Cr +0.038, S +0.020. That splits what two elements cause together equally between them, and would add up to the first part if second order were exact.", "Orbital moments are means over a site's atoms, projected on orthogonalised (Löwdin) atomic orbitals, in second variation, and positive where parallel to the atom's spin.", "The anisotropy field 2|K|/M would be 0.61 T and the hardness 1.60, but no field, magnetic hardness or energy product is given as a value, since K's sign isn't settled.", "The dipolar part is summed over the spin density of the run without spin–orbit coupling. It leaves out each atom's field on itself, taking an atom to be all the points that lie nearest to it. With touching spheres as the atoms, it would be −0.008 meV per magnetic atom, in place of −0.006.", "In its projected form, r²SCAN sees the spin density only along the direction that is being tested, so a tilt of the spins away from that direction has no exchange field. Symmetry lets the spins cant when they lie along some of these directions. The projected form leaves out the energy of that canting, which can exceed the whole anisotropy, and reverse its sign. Second variation in the multicollinear form, which includes canting but can also give an ion a false anisotropy, above all one of spin ½, would make the whole energy along a less that along b +0.0317 meV per magnetic atom, in place of +0.0355.", "The finest k-mesh has 192 points, with a smearing of 0.05 eV. The directions are compared by their free energies at that smearing. The PAW data and the cutoff, of 528 eV, are the defaults of the DFT code.", "The remaining notes are on the crystal's structure and ground state.", "Another structure of this formula, one from our own calculations in space group C2/m, lies 59 meV per atom below the crystal.", "The magnetic order is undecided, since the lowest states are too close to rank with confidence."]}, "run_times": {"this_property": ["r²SCAN single point (24 atoms, 24 k-points, spin-polarised): 22 s on 8 vCPUs (Intel Xeon).", "NumPy and SciPy, dipolar sum over the spin density: 22 s on 8 vCPUs (Intel Xeon).", "r²SCAN single point with force-theorem magnetic anisotropy, continued from the converged state, 3 runs (24 atoms, 24 k-points, spin-polarised): from 72 s to 4.0 min (192-point k-mesh for the non-self-consistent bands) on 8 vCPUs (Intel Xeon), summing to 8.4 min.", "Together these used 73 vCPU-minutes."]}}